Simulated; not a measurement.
{"material": "amorphous Ba₀.₇Si₀.₃O₁.₃ on 4H-SiC", "family": "amorphous insulators on GaN and silicon carbide", "design": {"channel": "4H-SiC", "host": "Ba", "guest": "Si", "share": 0.3, "nitrogen": 0}, "what": "band alignment of amorphous Ba₀.₇Si₀.₃O₁.₃ on 4H-SiC(0001)", "method": "The line-up is the mean of 10 stacks in r²SCAN, and the insulator's edges are the median of 6 vibrating cells in dielectric-dependent PBE0. All were quenched with the learned potential PET-MAD. The channel's edges are HSE06's, with spin–orbit coupling. The code is our DFT code, but for the channel's lattice and spin–orbit shift and the permittivity, which are VASP's. The interfaces are abrupt, with no interlayer. A stack has a gap if r²SCAN gives it over 0.3 eV at its one k-point. The others are averaged in, and the barriers are unsound if they are the majority. VASP is version 6.6.1, in our patched build r9 for the channel, and our patched build r10 for the permittivity. Stacks and cells of the glass are tested by their structures, with limits of our own, and those that fail are left out of the means. A stack fails if no chain of bonds leads through its insulator, if it holds a molecule of N₂, or if it partly crystallised. A cell of the glass fails for either of the last two reasons, and also counts as partly crystallised if neighbouring cations' bond-order vectors q₆ overlap by over 0.5 on average. One with a bond between two anions is also run in r²SCAN on 2×2×2 k-points, and fails unless it has a gap of at least 0.5 eV there. Any that fail several tests are counted under only one. The method's own check against measurements was made without these tests. In 1 of the 6 cells of the glass that count, the relaxation stopped with a force of over 0.1 eV/Å left. The largest is 0.14 eV/Å. PET-MAD gives forces in two ways, as the gradient of its energy and by a quicker direct prediction, which needn't agree with it. The glass alone was quenched with the gradient. The stacks, and the glasses in the method's own check against measurements, were quenched with the direct forces. On average, the middles of the stacks' films are 84% as dense as the glass. The optical permittivity is from r²SCAN in VASP.", "check_against_measurements": {"summary": "Barriers for holes were compared with 18 photoemission values from three groups, mostly of simple oxides on GaN. A change of insulator within one group's values was 0.63 eV off, against 1.03 eV for predicting no change, but among the metal oxides alone it was hardly better than predicting no change. Barriers for electrons failed the same check (1.6 eV off, no better than no change), and oxynitrides, the interface's own dipole and the other properties are unchecked.", "properties": {"barrier for holes": {"bar": "missed, with an error in a change of 0.63 eV, where 0.5 was allowed and predicting no change gives 1.03", "least_change_taken_as_resolved": "0.65 eV"}}, "failed": {"barrier for electrons": "an error in a change of 1.63 eV, against a bar of 0.50 and 1.60 for predicting no change"}}, "known_limit": "Against 12 measured cases on GaN and SiC, ten of this method's conduction edges were within about 0.8 eV, as often high as low. MgO's was about 3 eV too low, and that of an oxide of Al and Ti 1.5 eV too high. So a change in the barrier for electrons between insulators was no better than predicting none.", "caveats": ["By our own rule, a cell is partly crystallised if its cations' strongest Bragg peak is over half a perfect crystal's. Glassy ones have 0.15 to 0.4 of it, and some lie between.", "The hybrid's gaps of these glasses can miss those of real films by about 2 eV either way. Silica's is 9.9 eV against a measured 8.9 (Afanas'ev and Stesmans, 2000), and MgO's barriers on GaN are 2.3 eV for holes and 0.1 for electrons, against a measured 1.2 and 2.8 (Supardan and colleagues, 2019)."], "percent_of_stacks_with_a_gap": 100.0, "channel_gap_ev": 3.137, "values": {"electron_barrier_ev": 1.024, "hole_barrier_ev": 1.346, "insulator_gap_ev": 5.508, "density_g_cm3": 4.654, "optical_permittivity": 3.02}, "standard_errors_of_sampling": {"electron_barrier_ev": 0.165, "hole_barrier_ev": 0.155, "insulator_gap_ev": 0.086, "density_g_cm3": 0.026, "optical_permittivity": 0.017}, "tests_of_the_structures": {"stacks": {"calculated": 10, "passed": 10}, "cells_of_the_glass": {"calculated": 6, "passed": 6}}, "definitions": "The barrier for holes is the channel's valence edge less the insulator's, and that for electrons is the insulator's conduction edge less the channel's. By our own rule, the glass's valence edge passes over one filled level for every 20 anions, which in oxides usually puts it 0.2 to 0.7 eV under the highest, and with nitrogen can put it further. Its conduction edge passes over up to as many empty levels that are spread over fewer than ten atoms.", "run_times": ["r²SCAN and HSE06 on the channel's crystal in our DFT code (8 atoms): 8 s on 16 vCPUs (Intel Xeon).", "melt and quench of the insulator on the channel with PET-MAD, 10 runs (272 atoms): 1,048 to 2,804 s each on 16 vCPUs (AMD EPYC, Intel Xeon).", "r²SCAN relaxation of the stack in our DFT code, 10 runs (368 atoms): 197 to 683 s each on 16 vCPUs (AMD EPYC, Intel Xeon).", "melt, quench and vibrations of the glass with PET-MAD, on its energy's gradient, 6 runs (99 atoms): 2,307 to 2,384 s each on 4 vCPUs (AMD EPYC).", "r²SCAN relaxation of the glass in our DFT code, 6 runs (99 atoms): 312 to 869 s each on 16 vCPUs (AMD EPYC, Intel Xeon).", "levels of the glass in our DFT code, once with HSE06 and twice with dielectric-dependent PBE0, 6 runs (99 atoms): 325 to 898 s each on 16 vCPUs (AMD EPYC, Intel Xeon)."]}